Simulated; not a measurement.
{"formula": "BaAg2SiTe2S2", "space_group": "Fmm2", "property": "band gap under pressure", "method": {"name": "r²SCAN+rVV10, from cells of slightly less and more volume with the shape and atoms relaxed, at 0 K", "program": "dft", "known_error": "In our tests of r²SCAN on nine mostly stiff crystals without moments, the gap's dE/d ln V was on average 1.0 eV from the measured one and its dE/dP 7 meV per GPa, though a soft crystal's error per GPa can be many times that."}, "notes": ["The slopes leave out spin–orbit coupling, which can change them.", "The remaining notes are on the crystal's structure and ground state.", "r²SCAN+rVV10 puts Cu's and Ag's filled d levels too high, so such a compound's gap is typically 0.6 to 1.1 eV too narrow, and can close."], "caution": "Some of these results are doubtful; see the notes after them.", "structure": {"cell": {"a": 9.722, "b": 10.676, "c": 8.297}, "sites": [["Ag", "8b", 0.25, 0.25, 0], ["Ba", "4a", 0, 0, 0.2184], ["Si", "4a", 0, 0, 0.6915], ["Te", "8c", 0, 0.1939, 0.8641], ["S", "8d", 0.1835, 0, 0.5553]], "relaxed_in": "r²SCAN+rVV10", "starting_structure": "a calculated one from the Open Quantum Materials Database"}, "values": {"gap_slope_with_pressure_meV_per_GPa": null, "gap_slope_with_log_volume_eV": null, "least_direct_gap_slope_with_log_volume_eV": 4.44, "hydrostatic_bulk_modulus_GPa": 35.3}, "ground_state": {"method": "r²SCAN+rVV10", "program": "dft", "energy_above_hull_meV_per_atom": 82, "band_gap_eV": 1.19, "band_gap_with_spin_orbit_eV": 1.18, "magnetic_order": "none"}, "notes_on_the_results": {"notes": ["With 2% less and more volume (steps of 0.02 in ln V), and the shape and atoms relaxed, the pressure changes by +0.72 and −0.69 GPa, which is a bulk modulus of 35.3 GPa. Each 1% of volume changes a by 0.35%, b by 0.13% and c by 0.53%.", "The r²SCAN+rVV10 gap changes by −68 meV when squeezed and by +17 meV when stretched. Those make no single slope, as the bottom of the conduction bands moves to another k-point when squeezed. The squeezed side alone gives a dE/d ln V of 3.41 eV and the stretched side 0.85, and neither counts as a result.", "The least direct gap changes by −92 meV when squeezed and by +85 meV when stretched, so its dE/d ln V is 4.44 eV and its dE/dP is −126.0 meV per GPa.", "A small strain leads to a lower energy, so the structure may be unstable, and these results are for it with its symmetry kept."]}, "run_times": {"this_property": ["r²SCAN+rVV10 relaxation in a fixed cell, 8 runs (8 atoms, 192 k-points): from 12 s to 39 s (both of those: 5 steps) on 16 vCPUs, summing to 3.1 min.", "r²SCAN+rVV10 single point with band energies, 3 runs (8 atoms, 4×4×4 k-mesh, bands at 48 k-points): 25 to 27 s each on 4 vCPUs (Intel Xeon), summing to 78 s.", "Together these used 55 vCPU-minutes."]}}